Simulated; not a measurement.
{"formula": "Ca2YAgS4", "space_group": "P2/m", "property": "Bader charges", "method": {"name": "r²SCAN, with Bader's analysis of the density", "program": "our DFT code", "known_error": "In our tests on over 100 crystals, our DFT code's and VASP's mean charges of an element differed by 0.01 e in the median, and by about 0.3 e at most, in perchlorates, where our DFT code's match a calculation with all the electrons."}, "notes": ["Sites are numbered by element in the order of the structure's list, and are given only where an element's atoms differ by 0.05 e or more.", "A Bader charge is not an oxidation state: in a salt it's usually smaller, and in an alloy it also counts how the atoms share the space.", "Our own script averages the atoms' charges, and gives any maximum of the density on a bond between two like atoms of a non-metal or metalloid to those atoms.", "The remaining notes are on the crystal's structure and ground state.", "r²SCAN puts Cu's and Ag's filled d levels too high, so such a compound's gap is typically 0.6 to 1.1 eV too narrow, and can close."], "structure": {"cell": {"a": 6.87, "b": 4.003, "c": 6.863, "beta": 109.38}, "sites": [["Ag", "1a", 0, 0, 0], ["Ca", "1e", 0.5, 0.5, 0], ["Ca", "1g", 0.5, 0, 0.5], ["Y", "1f", 0, 0.5, 0.5], ["S", "2m", 0.2446, 0, 0.7402], ["S", "2n", 0.2463, 0.5, 0.2568]], "relaxed_in": "r²SCAN", "starting_structure": "a calculated one from the Alexandria database"}, "values": {"mean_charges_e": {"Ag": 0.48, "Ca": 1.51, "Y": 2.05, "S": -1.39}, "charges_of_unlike_sites_e": {"S1": -1.42, "S2": -1.36}, "mean_basin_volumes_Å3": {"Ag": 19.3, "Ca": 13.1, "Y": 14.5, "S": 29.5}}, "ground_state": {"method": "r²SCAN", "program": "our DFT code", "energy_above_hull_meV_per_atom": 47, "magnetic_order": "none"}, "run_times": {"this_property": ["Our DFT code, r²SCAN single point with Bader charges (8 atoms, 240 k-points): 33 s on 4 vCPUs (Intel Xeon)."]}}